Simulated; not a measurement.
{"formula": "Ca2SiS4", "space_group": "Ama2", "property": "spin–orbit splittings at the band edges", "method": {"name": "r²SCAN with spin–orbit coupling", "program": "dft", "known_error": "In our tests on 11 semiconductors with no atom heavier than tellurium, r²SCAN's split-off energies were typically 5% under the measured ones (in Carrier and Wei, arXiv:cond-mat/0403409), while its gaps are usually too narrow, and its spin splittings have had only one test against measurement (Sakano et al., arXiv:1205.3005)."}, "notes": ["The bands, and so the gap, were made self-consistent with spin–orbit coupling, with no atom moved.", "Coordinates of k are in the reciprocal axes of the conventional cell.", "The remaining notes are on the crystal's structure and ground state.", "The gap in r²SCAN is typically 20 to 30% too narrow, by our tests."], "caution": "The crystal's structure or ground state is in some doubt; see the notes after the results.", "values": {"r²SCAN_gap_without_the_coupling_eV": 3.55, "r²SCAN_gap_with_the_coupling_eV": 3.55, "valence_top_at": "zone-boundary point k = (0, 1, 0)", "conduction_bottom_at": "zone-boundary point k = (0, 0.5, 0.5)", "valence_spin_splitting_meV": 0, "valence_spin_splitting_coefficient_α_eV_Å": "under 0.05", "conduction_spin_splitting_meV": 0, "conduction_spin_splitting_coefficient_α_eV_Å": "under 0.05"}, "structure": {"cell": {"a": 9.447, "b": 9.845, "c": 6.836}, "sites": [["Ca", "4a", 0, 0, 0], ["Ca", "4b", 0.25, 0.1885, 0.4451], ["Si", "4b", 0.25, 0.2695, 0.9593], ["S", "4b", 0.25, 0.0787, 0.8093], ["S", "4b", 0.25, 0.4268, 0.7433], ["S", "8c", 0.0671, 0.2739, 0.1395]], "relaxed_in": "r²SCAN", "starting_structure": "a calculated one from the Open Quantum Materials Database"}, "ground_state": {"method": "r²SCAN", "program": "dft", "energy_above_hull_meV_per_atom": 38, "magnetic_order": "none"}, "notes_on_the_results": {"notes": ["Without the coupling, neither edge is a threefold level that lies clear of the other bands, so no split-off energy is given.", "Spins at the valence edge: the band's two branches lie within 1 meV of each other. Near the zone-boundary point k = (0, 1, 0) they have no splitting that is linear in k, or one with a coefficient under 0.05 eV Å. The fit gives about 0.041, which is too small to be resolved here.", "Spins at the conduction edge: the band's two branches lie within 1 meV of each other. Near the zone-boundary point k = (0, 0.5, 0.5) they have no splitting that is linear in k, or one with a coefficient under 0.05 eV Å.", "The remaining notes are on the crystal's structure and ground state.", "The crystal lies 38 meV per atom above another structure of this formula, one from the Materials Project in space group Pnma."]}, "run_times": {"this_property": ["r²SCAN+SOC single point with band energies (14 atoms, 32 k-points, with a search for the band edges over many further k-points): 43 s on 16 vCPUs (AMD EPYC)."]}}